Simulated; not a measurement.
{"formula": "ZnMoN2", "space_group": "P6_3/mmc", "property": "refractive index and optical absorption", "method": {"name": "r²SCAN by independent particles, moved to HSE06's gap, without excitons, local fields, phonons or spin–orbit coupling", "program": "dft", "known_error": "In our tests on 54 crystals with direct gaps over 1.2 eV, it missed the refractive index measured below the gap by 3% on average, while Abbe numbers were about a quarter too high, and absorption near the edge was often only half the measured."}, "notes": ["Coordinates of k are in the reciprocal axes of the conventional cell."], "caution": "The crystal's structure or ground state is in some doubt; see the notes after the results.", "values": {"refractive_index_at_long_wavelengths": 3.47, "electronic_permittivity": 12.1, "refractive_index_at_589_nm": 3.92, "refractive_index_at_589_nm_by_polarisation": {"across c": 4.21, "along c": 3.25}, "birefringence_at_long_wavelengths": 0.628, "birefringence_at_589_nm": 0.959, "abbe_number": null, "onset_of_direct_absorption_at_1_per_μm_eV": 2.37, "onset_above_band_gap_eV": 1.39, "onset_of_direct_absorption_at_10_per_μm_eV": 2.72, "direct_absorption_at_589_nm_per_μm": 0, "efficiency_of_an_ideal_solar_cell_0.5_μm_thick_by_direct_absorption_percent": 4.7}, "structure": {"cell": {"a": 2.905, "c": 10.694}, "sites": [["Zn", "2a", 0, 0, 0], ["Mo", "2c", "1/3", "2/3", 0.25], ["N", "4f", "1/3", "2/3", 0.6294]], "relaxed_in": "r²SCAN", "starting_structure": "a calculated one from the Open Quantum Materials Database"}, "ground_state": {"method": "r²SCAN", "program": "dft", "energy_above_hull_meV_per_atom": 22, "magnetic_order": "none"}, "notes_on_the_results": {"notes": ["Every transition is moved up by 0.63 eV, which makes the least direct gap 2.37 eV, as in HSE06. The band gap in HSE06 is 0.98 eV, and without phonons nothing is absorbed between the two.", "The transition across r²SCAN's least direct gap, at a point near k = (0.09, 0.08, 0), is weak: its Kane energy 2|p|²/m is 0.46 eV, as a mean over polarisations (0.69 across c and 0.00 along c). The first transition at that point whose mean Kane energy is 1 eV or more lies 1.07 eV higher.", "Some polarisation reaches 1 per μm at 2.37 eV, and at 2.70 eV all of them do, a spread of 0.34 eV. By axis, it is first reached at 2.37 eV across c and 2.70 eV along c.", "Up to 9 eV, the mean ε₂, smoothed, has peaks of 17 at 4.2 eV and 17 at 6.4 eV.", "The mean index rises by 0.4963 from 656 to 486 nm, for an Abbe number of 5.9, which doesn't count, since the crystal absorbs at or near those wavelengths.", "Sunlight (AM1.5G) offers 49.3 mA/cm² above the band gap of 0.98 eV, of which a film 500 nm thick on a mirror, with no reflection at its front, absorbs 7.9 by direct transitions. With only the radiative loss of a perfect absorber with that gap, a film's efficiency would be 4.7%. With so indirect a gap a real film also absorbs with a phonon's help, as silicon does, and could be far more efficient.", "The onsets share the error of HSE06's gap. In our tests on 27 semiconductors to which it gave under 1 eV, HSE06 missed the measured gap by 0.2 eV on average.", "The remaining notes are on the crystal's structure and ground state.", "Another structure of this formula, one from the Materials Project in space group P6_3mc, lies 15 meV per atom below the crystal.", "In r²SCAN, a gap as narrow as this crystal's is often half the real one, or less."]}, "run_times": {"this_property": ["HSE06 single point with band energies (8 atoms, 243 k-points, bands at 2 k-points): 11 s on 16 vCPUs (AMD EPYC).", "HSE06 single point (8 atoms, 243 k-points): 11 s on 16 vCPUs (AMD EPYC).", "r²SCAN single point with independent-particle optics, 2 runs (8 atoms, 576 k-points): 9 s (1 k-point for the optics, 22 empty bands) and 4.1 min (30 empty bands) on 4 vCPUs (AMD EPYC).", "Together these used 23 vCPU-minutes."]}}